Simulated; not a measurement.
{"formula": "Sn3AsTe2", "space_group": "C2/c", "property": "Mössbauer parameters", "of": {"nucleus": "119Sn"}, "method": {"name": "r²SCAN+rVV10", "program": "dft", "known_error": "In our tests its isomer shifts missed 27 measured ones by 0.12 mm/s on average, and its splittings were typically a quarter off, and too large for tin(II)."}, "notes": ["The parameters are for atoms at rest. Velocities are for the γ ray of 23.87 keV. The splitting has the sign of eQVzz, for the excited level's tabulated quadrupole moment Q of −132 mb (Stone, IAEA, INDC(NDS)-0833, 2021). A site's number counts its element's sites in the structure's order.", "The isomer shift is against CaSnO₃ or SnO₂, from the density at the nucleus by a straight line that is fitted to the measured shifts of 27 sites. How well it ranks similar crystals hasn't been tested.", "Spin–orbit coupling is left out, which can move the gradients at and beside Sn and Te. In our tests it moved some heavy elements' by next to nothing, and Bi's in Bi₂Se₃ by over half."], "values": {"sites": {"Sn1": {"isomer_shift_mm_per_s": 3.12, "quadrupole_splitting_mm_per_s": 0.47, "Vzz_1e21_V_per_m2": -5.69, "asymmetry": 0.06, "Vzz_axis": "along b (towards a neighbouring As)"}, "Sn2": {"isomer_shift_mm_per_s": 3.08, "quadrupole_splitting_mm_per_s": 0.15, "Vzz_1e21_V_per_m2": -1.75, "asymmetry": 0.43, "Vzz_axis": "at 38° to its shortest bond (to As)"}}, "mean_isomer_shift_mm_per_s": 3.1}, "structure": {"cell": {"a": 13.788, "b": 6.1, "c": 8.602, "beta": 108.09}, "sites": [["Sn", "4e", 0, 0.0177, 0.25], ["Sn", "8f", 0.1464, 0.4979, 0.073], ["As", "4e", 0, 0.4882, 0.25], ["Te", "8f", 0.1719, 0.0027, 0.586]], "relaxed_in": "r²SCAN+rVV10", "starting_structure": "a calculated one from the Alexandria database"}, "ground_state": {"method": "r²SCAN+rVV10", "program": "dft", "energy_above_hull_meV_per_atom": 43, "magnetic_order": "none"}, "notes_on_the_results": {"notes": ["At Sn2, a coarser mesh of k-points changes the quadrupole splitting by 0.03 mm/s.", "By Löwdin's projections, Sn1's valence shell holds 1.79 s and 2.04 p electrons, of which the p orbital along the axis of Vzz holds 0.70 electrons, and the two across it 0.67 each on average; Sn2's valence shell holds 1.75 s and 2.05 p electrons, of which the p orbital along the axis of Vzz holds 0.69 electrons, and the two across it 0.68 each on average. These counts move charge from anions to cations, so they compare only between sites with like neighbours, and to about 0.03 electron. In our tests an imbalance of under 0.2 electron followed the gradient poorly. In a few test crystals an s electron was worth about +3.6 mm/s of shift, and a p electron −0.4."]}, "run_times": {"this_property": ["r²SCAN+rVV10 single point with electric field gradients, 2 runs (12 atoms): 15 s (288 k-points) and 36 s (576 k-points) on 16 vCPUs (AMD EPYC).", "r²SCAN+rVV10 single point (12 atoms, 288 k-points): 26 s on 16 vCPUs (AMD EPYC).", "Together these used 21 vCPU-minutes."]}}